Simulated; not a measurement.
{"formula": "Ba3GaO5", "space_group": "I4/mcm", "property": "magnetic moments under pressure", "method": {"name": "r²SCAN, from cells of slightly less and more volume with the shape and atoms relaxed, at 0 K", "program": "dft", "known_error": "In our tests of r²SCAN on three strongly magnetic metals, the net moment's fall with pressure was within 12% of the measured one in two of them, but three times too small in YFe₂, and in 29 crystals whose d ln m/d ln V was 1 or more, another meta-GGA found no magnetic order in half, and typically differed by a factor of two in the rest."}, "notes": ["The remaining notes are on the crystal's structure and ground state.", "Without a U, r²SCAN can turn an insulating oxide or halide with moments into a metal.", "r²SCAN can give a metal moments that are too large, or that the real one lacks, and can choose the wrong order."], "caution": "Some of these results are doubtful; see the notes after them.", "structure": {"cell": {"a": 7.233, "c": 11.838}, "sites": [["Ba", "4a", 0, 0, 0.25], ["Ba", "8h", 0.1745, 0.6745, 0], ["Ga", "4b", 0, 0.5, 0.25], ["O", "4c", 0, 0, 0], ["O", "16l", 0.1401, 0.6401, 0.3489]], "relaxed_in": "r²SCAN", "starting_structure": "a calculated one from the Alexandria database"}, "values": {"log_moment_slope_with_log_volume": 0.28, "hydrostatic_bulk_modulus_GPa": 75.7}, "ground_state": {"method": "r²SCAN", "program": "dft", "energy_above_hull_meV_per_atom": 57, "magnetic_order": "ferromagnetic"}, "notes_on_the_results": {"notes": ["With 2% less and more volume (steps of 0.02 in ln V), and the shape and atoms relaxed, in the same magnetic order, the pressure changes by +1.59 and −1.44 GPa, which is a bulk modulus of 75.7 GPa. Each 1% of volume changes a by 0.38% and c by 0.23%.", "The integral of the spin density's size, which is 0.13 μB per atom, changes by −0.56% when squeezed and by +0.55% when stretched, so d ln m/d ln V is 0.28. The net moment doesn't change.", "Its elastic constants didn't settle whether the structure is mechanically stable, and these results are for it with its symmetry kept."]}, "run_times": {"this_property": ["r²SCAN relaxation in a fixed cell, 5 runs (18 atoms, 7×7×7 k-mesh, spin-polarised): from 19 s (1 step) to 34 s (3 steps) on 16 vCPUs, summing to 2.3 min."]}}